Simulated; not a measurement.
{"formula": "Hf3Ru2Ag", "space_group": "P4/mmm", "property": "relaxed structure and formation energy", "method": {"name": "r²SCAN", "program": "dft", "known_error": "On alloys and other crystals with few anions or none in our tests, it missed measured formation enthalpies by 0.05 eV per atom and volumes by 1.5% on average. Its competing phases and elements may have used any of our builds. Put on one zero, their energies agreed within 0.13 meV per atom in nine of ten, but about one magnetic run in fifty ended in another state."}, "notes": ["A learned potential took the relaxation's first steps, and DFT finished it. No distortion of lower symmetry was looked for, except any that an order of spins or orbitals brings, so the crystal may be unstable against one.", "The values with spin–orbit coupling rest on a further run, with no atom moved. All the others leave it out.", "The hull is built from a list of measured and predicted phases of these elements, in the same method. Most of those were relaxed by a learned potential and then loosely by DFT, which in a few left the potential's cell as it was.", "In our tests the cohesive energies of 22 transition metals missed by 0.4 eV per atom on average, and a compound carries its elements' errors in proportion.", "The states at the Fermi level are averaged over about 0.1 eV.", "A label such as Hf1 counts that element's sites, in the structure's order.", "The formation energy is relative to hcp Hf, hcp Ru and fcc Ag.", "Our list of phases has no other structure of this formula, so none was compared."], "values": {"formation_energy_eV_per_atom": -0.534, "energy_above_hull_meV_per_atom": 78, "cohesive_energy_eV_per_atom": 6.29, "band_gap_eV": 0.0, "states_at_fermi_level_per_eV_per_atom": 0.43, "unenhanced_sommerfeld_coefficient_mJ_per_K2_per_mol_of_atoms": 1.02, "density_g_per_cm3": 13.14, "volume_Å3_per_atom": 17.8, "magnetic_order": "none", "formation_energy_with_spin_orbit_eV_per_atom": -0.542, "band_gap_with_spin_orbit_eV": 0.0, "states_at_fermi_level_with_spin_orbit_per_eV_per_atom": 0.42, "dimensions_of_bonding": 3, "is_polar": false, "nearest_neighbours_Å": {"Hf–Ru": 2.78, "Hf–Ag": 2.97}, "neighbours": {"Hf1": "8 Ru at 2.81 Å and 6 Hf (4 at 3.22 and 2 at 3.25 Å)", "Hf2": "4 Ru at 2.78 Å, 4 Ag at 2.97 Å and 5 Hf (4 at 3.22 and 1 at 3.25 Å)", "Ru": "8 Hf (4 at 2.78 and 4 at 2.81 Å) and 5 Ru (4 at 3.22 and 1 at 3.30 Å)", "Ag": "8 Hf at 2.97 Å and 4 Ag at 3.22 Å"}, "shortest_distances_of_other_pairs_Å": {"Ru–Ag": 3.51}, "lowest_mixture_of_other_formulas": [{"formula": "HfRu", "space_group": "Pm-3m", "share_of_atoms": 0.667, "formation_energy_eV_per_atom": -0.864, "structure_is_from": "the Materials Project"}, {"formula": "HfAg", "space_group": "P4/nmm", "share_of_atoms": 0.333, "formation_energy_eV_per_atom": -0.11, "structure_is_from": "the Materials Project"}], "energy_above_that_mixture_meV_per_atom": 78}, "structure": {"cell": {"a": 3.217, "c": 10.321}, "sites": [["Hf", "1a", 0, 0, 0], ["Hf", "2g", 0, 0, 0.3148], ["Ru", "2h", 0.5, 0.5, 0.1598], ["Ag", "1d", 0.5, 0.5, 0.5]], "relaxed_in": "r²SCAN", "before_relaxation": {"source": "a calculated one from the Alexandria database", "space_group": "P4/mmm", "cell": {"a": 3.232, "c": 10.356}, "sites": [["Hf", "1a", 0, 0, 0], ["Hf", "2g", 0, 0, 0.3154], ["Ru", "2h", 0.5, 0.5, 0.1595], ["Ag", "1d", 0.5, 0.5, 0.5]]}}, "notes_on_the_results": {"notes": ["No lower state came from starting with parallel or opposed spins."]}, "run_times": {"relaxation_and_ground_state": ["The learned potential PET-MAD, first guess at the structure, which DFT may not use (6 atoms): 12 s on 4 vCPUs (AMD EPYC).", "r²SCAN single point, 11 runs: from 6 s (6 atoms, 100 k-points, spin-polarised) to 37 s (12 atoms, 144 k-points, spin-polarised, light settings) on 4 vCPUs (AMD EPYC), summing to 2.9 min.", "r²SCAN relaxation (6 atoms, 384 k-points, 6 steps): 16 s on 4 vCPUs (AMD EPYC).", "r²SCAN single point with band energies (6 atoms, 432 k-points, bands at 207 k-points): 15 s on 4 vCPUs (AMD EPYC).", "r²SCAN single point with density of states (6 atoms, 243 k-points, 1,944-point k-mesh for the density of states): 14 s on 4 vCPUs (AMD EPYC).", "r²SCAN+SOC single point with density of states (6 atoms, 243 k-points, 1,944-point k-mesh for the density of states): 23 s on 16 vCPUs (AMD EPYC).", "Together these used 21 vCPU-minutes."]}}